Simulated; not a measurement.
{"formula": "HfZrFe2", "space_group": "P4/mmm", "property": "altermagnetism and spin splitting", "method": {"name": "r²SCAN", "program": "dft", "known_error": "Its classing of a given order agreed with a second analysis for all 137 antiferromagnets in our tests, so it is as sure as the calculated order and structure."}, "notes": ["The values leave out spin–orbit coupling.", "The remaining notes are on the crystal's structure and ground state.", "r²SCAN puts the magnetic metals Cr, Fe and Co too low in energy beside many of their compounds, so one that has been made can seem unstable, most of all where that element is among its competing phases.", "r²SCAN can give a metal moments that are too large, or that the real one lacks, and can choose the wrong order."], "structure": {"cell": {"a": 3.173, "c": 6.262}, "sites": [["Hf", "1a", 0, 0, 0], ["Zr", "1b", 0, 0, 0.5], ["Fe", "2h", 0.5, 0.5, 0.2476]], "relaxed_in": "r²SCAN", "starting_structure": "a calculated one from the Alexandria database"}, "values": {"is_altermagnet": false, "largest_spin_moment_within_a_sphere_μB": 1.25}, "ground_state": {"method": "r²SCAN", "program": "dft", "energy_above_hull_meV_per_atom": 116, "magnetic_order": "antiferromagnetic"}, "notes_on_the_results": {"notes": ["In the calculated order, spins are opposed in all of the Fe–Fe pairs at 3.10 Å and in 1/5 at 3.17 Å. The real crystal's pattern can be another.", "It isn't an altermagnet, since an inversion takes one spin's atoms to the other's, which makes the two spins' bands the same at every k-point. None of the orders that were searched is one."]}}